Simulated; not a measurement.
{"formula": "BaY2ZnO5", "space_group": "Pnma", "property": "relaxed structure and ground state", "method": {"name": "RPBE", "program": "dft", "in_general": "The crystal is relaxed with density functional theory in a plane-wave PAW code, using RPBE, a GGA functional, with spin. DFT starts from a learned potential's guess (PET-MAD or PET-OMat) where that lies near the starting structure, and from the starting structure too where the guess goes far. A few collinear magnetic orders are tried wherever a moment survives, and the relaxation keeps the starting symmetry unless such an order lowers it. All this is at 0 K, for perfectly ordered crystals, without zero-point energy, spin–orbit coupling, a Hubbard U or long-range dispersion forces."}, "structure": {"cell": {"a": 12.524, "b": 5.799, "c": 7.224}, "sites": [["Ba", "4c", 0.1021, 0.25, 0.0768], ["Y", "4c", 0.2083, 0.25, 0.6168], ["Y", "4c", 0.4257, 0.25, 0.8986], ["Zn", "4c", 0.3509, 0.25, 0.3077], ["O", "4c", 0.4005, 0.25, 0.5731], ["O", "8d", 0.0668, 0.5013, 0.6611], ["O", "8d", 0.2245, 0.4994, 0.3563]], "relaxed_in": "RPBE", "starting_structure": "a measured one from the Crystallography Open Database", "before_relaxation": {"space_group": "Pnma", "cell": {"a": 12.324, "b": 5.706, "c": 7.068}, "sites": [["Ba", "4c", 0.0996, 0.25, 0.0767], ["Y", "4c", 0.2063, 0.25, 0.622], ["Y", "4c", 0.4266, 0.25, 0.8956], ["Zn", "4c", 0.3495, 0.25, 0.3058], ["O", "4c", 0.394, 0.25, 0.575], ["O", "8d", 0.063, 0.513, 0.667], ["O", "8d", 0.243, 0.52, 0.355]]}}, "values": {"volume_Å3_per_atom": 14.57, "density_g_per_cm3": 5.83, "formation_energy_eV_per_atom": -2.688, "band_gap_eV": 3.18, "least_direct_gap_eV": 3.18, "magnetic_order": "none"}, "measured": ["Measured at an unlisted temperature: a = 12.324 Å, b = 5.706 Å and c = 7.068 Å (Michel and Raveau, Journal of Solid State Chemistry, 1983; COD 1001250). The relaxed volume is 5.6% larger. In the measured cell, the relaxed fractional coordinates put every atom within 0.26 Å of its measured place."], "notes_on_the_results": {"notes": ["Relaxed BaY₂ZnO₅: space group Pnma, 36 atoms in the primitive cell, 14.57 Å³ per atom, 5.83 g/cm³", "Neighbours: Ba has 11 O at 2.75 to 3.37 Å and 1 Zn at 3.26 Å. Y1 and Y2 have 7 O at 2.32 to 2.43 Å and 1 Zn at 2.86 to 3.10 Å. Zn has 5 O (1 at 2.02, 2 at 2.07 and 2 at 2.17 Å) and 2 Y at 2.86 and 3.10 Å [ZnO₅ square pyramid]. O1 has 1 Zn at 2.02 Å, 2 Y at 2.37 and 2.43 Å and 3 Ba (1 at 2.75 and 2 at 2.90 Å). O2 and O3 have 1 Zn at 2.07 to 2.17 Å, 3 Y at 2.32 to 2.41 Å and 2 Ba at 2.92 to 3.37 Å. The shortest Y–Y distance is 3.40 Å and Ba–Y 3.58 Å.", "DFT ends in this structure both from the starting structure and from a learned potential's guess.", "Formation energy: −2.688 eV per atom, from bcc Ba (space group Im-3m), hcp Y (space group P6_3/mmc), hcp Zn (space group P6_3/mmc) and O₂ molecules.", "Magnetism: no moments survive from a start with parallel spins.", "Band gap (RPBE): 3.18 eV, direct, at Γ."]}, "run_times": {"this_calculation": ["The learned potential PET-MAD, first guess at the structure, which DFT may not use (36 atoms): 11 s on 4 vCPUs (Intel Xeon).", "RPBE single point, 2 runs (36 atoms, 24 k-points, spin-polarised): 29 to 30 s each on 4 vCPUs (AMD EPYC).", "RPBE single point (36 atoms, 105 k-points): 23 s on 16 vCPUs (AMD EPYC).", "RPBE relaxation, 2 runs (36 atoms): 10 s (18 k-points, 6 steps) and 12 s (24 k-points, 7 steps) on 16 vCPUs (AMD EPYC).", "RPBE single point with band energies (36 atoms, 16 k-points, bands at 58 k-points): 15 s on 16 vCPUs (AMD EPYC).", "RPBE single point with band energies, 2 runs (36 atoms, 16 k-points): 17 s (bands at 12 k-points) and 21 s (bands at 15 k-points) on 4 vCPUs (AMD EPYC).", "Together these used 23 vCPU-minutes."]}}